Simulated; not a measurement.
{"formula": "GaBF4", "space_group": "I-42m", "property": "refractive index and optical absorption", "method": {"name": "r²SCAN by independent particles, moved to HSE06's gap, without excitons, local fields, phonons or spin–orbit coupling", "program": "dft", "known_error": "In our tests on 54 crystals with direct gaps over 1.2 eV, it missed the refractive index measured below the gap by 3% on average, while Abbe numbers were about a quarter too high, and absorption near the edge was often only half the measured."}, "notes": ["The onsets rest on HSE06's gap, which is too narrow in such halides, and leave out excitons, which lower a real edge and so take back part of that error. In our tests on five, that gap lay from 1.5 eV under the measured edge of absorption to 0.3 above it.", "Coordinates of k are in the reciprocal axes of the conventional cell.", "The remaining notes are on the crystal's structure and ground state.", "The gap of a halide in r²SCAN is typically 25 to 35% too narrow, by our tests."], "caution": "The crystal's structure or ground state is in some doubt; see the notes after the results.", "values": {"refractive_index_at_long_wavelengths": 1.52, "electronic_permittivity": 2.31, "refractive_index_at_589_nm": 1.54, "refractive_index_at_589_nm_by_polarisation": {"across c": 1.54, "along c": 1.55}, "birefringence_at_long_wavelengths": 0.009, "birefringence_at_589_nm": 0.009, "abbe_number": 34, "onset_of_direct_absorption_at_1_per_μm_eV": 6.23, "onset_above_band_gap_eV": 0.18, "onset_of_direct_absorption_at_10_per_μm_eV": 6.28, "direct_absorption_at_589_nm_per_μm": 0, "efficiency_of_an_ideal_solar_cell_0.5_μm_thick_by_direct_absorption_percent": 0.0}, "structure": {"cell": {"a": 5.218, "c": 6.757}, "sites": [["Ga", "2a", 0, 0, 0], ["B", "2b", 0, 0, 0.5], ["F", "8i", 0.1544, 0.1544, 0.3787]], "relaxed_in": "r²SCAN", "starting_structure": "a calculated one, made by putting other elements into a structure from the Materials Project or the Crystallography Open Database and relaxing it with the learned potential PET-OMat"}, "ground_state": {"method": "r²SCAN", "program": "dft", "energy_above_hull_meV_per_atom": 29, "magnetic_order": "none"}, "notes_on_the_results": {"notes": ["Every transition is moved up by 0.81 eV, which makes the least direct gap 6.23 eV, as in HSE06. The band gap in HSE06 is 6.05 eV, and without phonons nothing is absorbed between the two.", "The transition across r²SCAN's least direct gap, at the zone-boundary point k = (0.5, 0, 0.5), is allowed: its Kane energy 2|p|²/m is 3.05 eV, as a mean over polarisations (2.8 across c and 3.5 along c).", "Up to 13 eV, the mean ε₂, smoothed by 0.1 eV, has peaks of 4.4 at 7.2 eV, 3.6 at 8.1 eV, 1.8 at 9.9 eV and 0.93 at 11.2 eV.", "The remaining notes are on the crystal's structure and ground state.", "Another structure of this formula, one built by analogy with a form of InBF₄, in space group Pnma, lies 18 meV per atom below the crystal."]}, "run_times": {"this_property": ["HSE06 single point with band energies (6 atoms, 75 k-points, bands at 4 k-points): 7 s on 16 vCPUs (AMD EPYC).", "r²SCAN single point with independent-particle optics (6 atoms, 192 k-points, 48-point k-mesh for the optics, 42 bands, k·p interpolation between the k-points): 17 s on 4 vCPUs (AMD EPYC).", "r²SCAN single point with independent-particle optics (6 atoms, 192 k-points, 1 k-point for the optics, 13 empty bands): 7 s on 4 vCPUs (AMD EPYC).", "Together these used 3.5 vCPU-minutes."]}}